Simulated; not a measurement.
{"formula": "Cs2SeBr4", "space_group": "I4/mmm", "property": "spin–orbit splittings at the band edges", "method": {"name": "r²SCAN with spin–orbit coupling", "program": "dft", "known_error": "In our tests on 11 semiconductors with no atom heavier than tellurium, r²SCAN's split-off energies were typically 5% under the measured ones (in Carrier and Wei, arXiv:cond-mat/0403409), while its gaps are usually too narrow, and its spin splittings have had only one test against measurement (Sakano et al., arXiv:1205.3005)."}, "notes": ["The bands, and so the gap, were made self-consistent with spin–orbit coupling, with no atom moved.", "The crystal has an inversion, which with time reversal keeps every level twofold, so no band's spins are split.", "Coordinates of k are in the reciprocal axes of the conventional cell.", "The remaining notes are on the crystal's structure and ground state.", "The gap of a halide in r²SCAN+rVV10 is typically 25 to 35% too narrow, by our tests."], "structure": {"cell": {"a": 7.716, "c": 9.686}, "sites": [["Cs", "4d", 0, 0.5, 0.25], ["Se", "2a", 0, 0, 0], ["Br", "8h", 0.2402, 0.2402, 0]], "relaxed_in": "r²SCAN+rVV10", "starting_structure": "a calculated one from the Alexandria database"}, "values": {"r²SCAN_gap_without_the_coupling_eV": 2.1, "r²SCAN_gap_with_the_coupling_eV": 2.09, "valence_top_at": "zone-boundary point k = (0.5, 0.5, 0.5)", "conduction_bottom_at": "near k = (0.5, 0, 0.04)", "valence_spin_splitting_meV": 0, "valence_spin_splitting_coefficient_α_eV_Å": 0, "conduction_spin_splitting_meV": 0, "conduction_spin_splitting_coefficient_α_eV_Å": 0}, "ground_state": {"method": "r²SCAN+rVV10", "program": "dft", "energy_above_hull_meV_per_atom": 59, "magnetic_order": "none"}, "notes_on_the_results": {"notes": ["Without the coupling, neither edge is a threefold level that lies clear of the other bands, so no split-off energy is given."]}, "run_times": {"this_property": ["r²SCAN single point, 2 runs (7 atoms): 6 s (45 k-points) and 10 s (5×5×5 k-mesh) on 4 vCPUs (AMD EPYC).", "r²SCAN single point with band energies, 2 runs (7 atoms, 45 k-points): 10 s (bands at 20 k-points) and 13 s (bands at 39 k-points) on 4 vCPUs (AMD EPYC).", "r²SCAN+SOC single point with band energies (7 atoms, 45 k-points, with a search for the band edges over many further k-points): 8 s on 16 vCPUs (AMD EPYC).", "Together these used 4.7 vCPU-minutes."]}}